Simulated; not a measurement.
{"formula": "KScS2", "space_group": "R-3m", "property": "band gap under pressure", "method": {"name": "r²SCAN, from cells of slightly less and more volume with the shape and atoms relaxed, at 0 K", "program": "dft", "known_error": "In our tests of r²SCAN on nine mostly stiff crystals without moments, the gap's dE/d ln V was on average 1.0 eV from the measured one and its dE/dP 7 meV per GPa, though a soft crystal's error per GPa can be many times that."}, "notes": ["The remaining notes are on the crystal's structure and ground state.", "The gap in r²SCAN is typically 20 to 30% too narrow, by our tests."], "caution": "Some of these results are doubtful; see the notes after them.", "structure": {"cell": {"a": 3.827, "c": 21.758}, "sites": [["K", "3a", 0, 0, 0], ["Sc", "3b", 0, 0, 0.5], ["S", "6c", 0, 0, 0.231]], "relaxed_in": "r²SCAN", "starting_structure": "a measured one from the Crystallography Open Database"}, "values": {"gap_slope_with_pressure_meV_per_GPa": -32.2, "gap_slope_with_log_volume_eV": 1.72, "least_direct_gap_slope_with_log_volume_eV": -0.45, "hydrostatic_bulk_modulus_GPa": 53.6}, "ground_state": {"method": "r²SCAN", "program": "dft", "energy_above_hull_meV_per_atom": 0, "band_gap_eV": 2.13, "magnetic_order": "none"}, "notes_on_the_results": {"notes": ["With 2% less and more volume (steps of 0.02 in ln V), and the shape and atoms relaxed, the pressure changes by +1.12 and −1.02 GPa, which is a bulk modulus of 53.6 GPa. Each 1% of volume changes a by 0.32% and c by 0.36%.", "The r²SCAN gap changes by −36 meV when squeezed and by +33 meV when stretched, so dE/d ln V is 1.72 eV and dE/dP is −32.2 meV per GPa.", "The least direct gap changes by +9 meV when squeezed and by −9 meV when stretched, so its dE/d ln V is −0.45 eV and its dE/dP is 8.4 meV per GPa.", "A slope of under 1 eV in the volume is within the method's error, so even its sign is unsure."]}, "run_times": {"this_property": ["r²SCAN relaxation in a fixed cell, 5 runs (4 atoms, 400 k-points): from 7 s (1 step) to 10 s (2 steps) on 4 vCPUs (AMD EPYC), summing to 45 s.", "r²SCAN single point with band energies, 3 runs (4 atoms, 108 k-points, bands at 46 k-points): 5 to 6 s each on 4 vCPUs (AMD EPYC), summing to 16 s.", "Together these used 4.1 vCPU-minutes."]}}